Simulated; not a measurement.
{"formula": "Zn2PN3", "space_group": "Cmc2_1", "property": "lattice thermal conductivity", "of": {"temperature_K": 300}, "method": {"name": "the phonons' Boltzmann equation with three-phonon, four-phonon and isotope scattering, and wave-like tunnelling between branches, on forces from r²SCAN", "program": "The DFT code, phono3py 4.13 and FourPhonon 1.3, with our own scripts for the force constants", "known_error": "In our test of r²SCAN near 300 K on 44 crystals that are bonded in three dimensions, it lay typically 13% above single crystals' measured values and 50% above polycrystals', and one in ten was off by a factor of 2."}, "notes": ["The crystal is taken as perfectly ordered, and any mixing of its elements on one kind of site, as in a solid solution, would usually lower the conductivity, and greatly if their masses differ widely.", "The conductivity is a mean over directions, for the perfect lattice as it is at 0 K, whether or not that survives to this temperature.", "The force constants were fitted to the forces in 118 randomly displaced supercells, with Born charges found by perturbation theory with r²SCAN.", "The strongest bonds set the cubic forces' share, which says little of a loosely held atom.", "The carriers' medians are weighted by the heat that each mode carries, and that of the free path needn't be the product of the other two. These medians follow whichever modes still carry the heat, so more scattering can raise them.", "Branches are counted from the lowest at each wavevector.", "The phonons' mesh has 810 wavevectors, and a listed mode's share of the heat is that of all its equivalent wavevectors together. The modes nearest Γ also stand for the longer waves that the mesh misses, so their shares, and those of the lowest frequencies, depend on the mesh.", "Tunnelling between branches is in the conductivity, and is left out of the shares of the heat and of the medians. Tunnelling isn't calculated again for any figure in grains, with one isotope or without four-phonon scattering.", "The grains' walls are taken to scatter every phonon.", "Wavevectors q are in the reciprocal axes of the conventional cell.", "The remaining notes are on the crystal's structure and ground state.", "The gap in r²SCAN is typically 20 to 30% too narrow, by our tests."], "values": {"conductivity_W_per_m_K": 30, "conductivity_by_axis_W_per_m_K": {"a": 30, "b": 27, "c": 34}, "isotopically_pure_conductivity_W_per_m_K": 31, "conductivity_in_100_nm_grains_W_per_m_K": 9.3, "lattice_thermal_diffusivity_mm2_per_s": 11, "isochoric_heat_capacity_MJ_per_m3_K": 2.64, "heat_carriers": {"median_free_path_nm": 340, "median_speed_km_per_s": 4.0, "median_lifetime_ps": 64, "percent_of_heat_capacity_that_carries_half_the_heat": 0.42}, "frequency_below_which_heat_is_carried_cm-1": {"50%": 70, "90%": 122}, "percent_of_heat_by_frequency_cm-1": {"0 to 40": 12, "40 to 60": 26, "60 to 80": 27, "80 to 100": 15, "100 to 120": 10, "120 to 140": 5, "140 to 160": 2, "over 160": 5}, "percent_of_heat_by_branch": {"1": 32, "2": 31, "3": 30, "4": 1, "5": 1, "6": 1, "7 to 36": 5}, "modes_that_carry_the_most_heat": [{"branch": 3, "at": "q = (1/5, 0, 0)", "equivalent_wavevectors": 2, "frequency_cm-1": 57, "speed_km_per_s": 7.8, "lifetime_ps": 150, "percent_of_heat": 4.5}, {"branch": 3, "at": "q = (0, 0, 1/9)", "equivalent_wavevectors": 2, "frequency_cm-1": 64, "speed_km_per_s": 8.1, "lifetime_ps": 110, "percent_of_heat": 3.9}, {"branch": 3, "at": "q = (1/5, 1/9, 1/9)", "equivalent_wavevectors": 8, "frequency_cm-1": 94, "speed_km_per_s": 7.0, "lifetime_ps": 48, "percent_of_heat": 3.6}, {"branch": 3, "at": "q = (1/5, 0, 1/9)", "equivalent_wavevectors": 4, "frequency_cm-1": 78, "speed_km_per_s": 7.2, "lifetime_ps": 71, "percent_of_heat": 3.2}, {"branch": 3, "at": "q = (1/5, 1/9, 0)", "equivalent_wavevectors": 4, "frequency_cm-1": 76, "speed_km_per_s": 7.4, "lifetime_ps": 66, "percent_of_heat": 3.0}, {"branch": 3, "at": "q = (0, 1/9, 1/9)", "equivalent_wavevectors": 4, "frequency_cm-1": 79, "speed_km_per_s": 7.3, "lifetime_ps": 63, "percent_of_heat": 2.9}, {"branch": 2, "at": "q = (0, 0, 1/9)", "equivalent_wavevectors": 2, "frequency_cm-1": 32, "speed_km_per_s": 4.2, "lifetime_ps": 290, "percent_of_heat": 2.7}, {"branch": 2, "at": "q = (1/5, 1/9, 1/9)", "equivalent_wavevectors": 8, "frequency_cm-1": 55, "speed_km_per_s": 4.2, "lifetime_ps": 95, "percent_of_heat": 2.6}], "heat_capacity_weighted_anharmonic_linewidth_percent_of_frequency": 1.1, "cubic_forces_at_classical_thermal_displacements_percent_of_harmonic": 13, "four_phonon_percent_of_heat_carrying_phonons_scattering": 5, "tunnelling_percent_of_conductivity": 1}, "structure": {"cell": {"a": 9.329, "b": 5.448, "c": 4.931}, "sites": [["Zn", "8b", 0.1649, 0.1593, 0], ["P", "4a", 0, 0.3401, 0.4871], ["N", "4a", 0, 0.3811, 0.8335], ["N", "8b", 0.1445, 0.1958, 0.4043]], "relaxed_in": "r²SCAN", "starting_structure": "a calculated one from the Materials Project"}, "ground_state": {"method": "r²SCAN", "program": "dft", "energy_above_hull_meV_per_atom": 0, "magnetic_order": "none"}, "notes_on_the_results": {"notes": ["The conductivity would be 6% higher without four-phonon scattering, and unchanged in the relaxation-time approximation.", "Our own correction for the longest sound waves, which phono3py's mesh samples poorly, gives 19% of the conductivity.", "A separate calculation of its harmonic spectrum, by frozen waves, found no imaginary mode at its own wavevectors."]}, "run_times": {"this_property": ["Drawing of randomly displaced supercells: 1 s on 4 vCPUs (AMD EPYC).", "r²SCAN single point, 60 runs: from 6 s (48 atoms, 12 k-points) to 47 s (60 atoms, 16 k-points) on 16 vCPUs, summing to 16 min.", "r²SCAN single point, 62 runs: from 8 s (36 atoms, 2×2×2 k-mesh) to 52 s (60 atoms, 6 k-points) on 4 vCPUs, summing to 24 min.", "r²SCAN DFPT permittivity and Born charges with their ground state (12 atoms, 72 k-points, 288-point k-mesh for the field's response in a reduced basis): 40 s on 16 vCPUs (AMD EPYC).", "phono3py and FourPhonon, phonon Boltzmann transport with three-phonon scattering and randomly sampled four-phonon processes, after a fit of force constants to given forces (12 atoms, 810 three-phonon q-points): 5.0 min on 16 vCPUs (AMD EPYC).", "Together these used 7.3 vCPU-hours."]}}